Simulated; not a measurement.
{"guest": "Sb", "face": "Ir(100)", "about": "Sb in place of Ir, from the face inwards. That bears on whether it gathers at the face of a growing film of Ir, or is buried in it. The real clean face rebuilds into a denser layer, for which this cell has no room.", "method": "Plane-wave PAW DFT in VASP 6.6.1, with its usual datasets at 450 eV. rev-vdW-DF2 made the structures, from the proposals of the learned potential PET-MAD. RPBE, BEEF-vdW and r²SCAN+rVV10 are single points on those, with all lengths scaled to each one's own lattice. The face is an ideal one, in a small cell with no other defect, and energies are electronic unless they say otherwise. The slab is Ir48, 9.6 Å thick with its lowest 16 atoms held, in a cell of 0.60 nm² by 23.2 Å. Its k-mesh is 3×3 for structures and 5×5 for energies, which are extrapolated from a Gaussian smearing of 0.2 eV, and have a dipole correction. The slab's runs have no spin, and each state was tested for a magnet from one start in rev-vdW-DF2. Against rev-vdW-DF2's, lengths are +0.7% in RPBE, +0.6% in BEEF-vdW, -0.4% in r²SCAN+rVV10. The guest is counted from SbH3 less 3/2 H2, in the gas, and the atom that it replaces from solid Ir.", "search": "One Ir atom was replaced in each of 3 of its planes. At each site, PET-MAD relaxed 32 starts up to 1.5 Å off the site, and DFT the lowest one or two that stayed within 2.4 Å of it and left the other atoms on theirs. Any structure in which whole planes of the film had slid was set aside, even if lower, since these values are for the unfaulted film. The guest may be lower between the atoms, on top of the face, or where a neighbour has filled the site, none of which is sought here, and nor is any barrier.", "known_errors": ["Our check against measurements, mostly quoted ones, had only lone atoms in pure metals, with no halogen and only two on a lattice site. It added the interstitials' zero-point energies. For the deepest H's energy against the enthalpy of solution in the bulk, in 14 cases (H), rev-vdW-DF2 was off by a mean 0.11 eV (24% of their mean size), and by 21% in the changes between them, which met our mark. The first figure is 42% in RPBE, 52% in BEEF-vdW and 23% in r²SCAN+rVV10. For the face's state against the deepest, beside the enthalpy of segregation, in 15 cases (C, S, Si and H), rev-vdW-DF2 was off by a mean 0.29 eV (23% of their mean size), and by 56% in the changes between them, which missed our mark. The first figure is 25% in RPBE, 25% in BEEF-vdW and 30% in r²SCAN+rVV10. Those on a lattice site were off by 0.70 eV (50%) and 0.75 eV (79%), against measurements that we had marked beforehand as weak.", "In random samples, the differences between a case's states and tops moved by a mean 0.01 eV (1% of their mean size) and at most 0.10 eV, in 174 cases, with two more k-points each way in rev-vdW-DF2. Lone atoms' formation energies then moved by a mean 0.01 eV (1% of their mean size) and at most 0.14 eV, in 171 cases. The Bader charges' grid wasn't tested.", "Our DFT code, a second code with its own datasets, differed on the energies between states and tops by a mean 0.02 eV (1% of their mean size) and at most 0.14 eV, in 122 cases, and in r²SCAN+rVV10 by a mean 0.02 eV (1% of their mean size) and at most 0.15 eV, in 122 cases. It didn't repeat the formation energies.", "On lattice sites, a larger slab moved those differences in rev-vdW-DF2 by a mean 0.11 eV (13% of their mean size) and at most 0.53 eV, in 18 cases, and the formation energies by a mean 0.09 eV (5% of their mean size) and at most 0.59 eV, in 20 cases.", "Between the atoms, a larger slab moved those differences in rev-vdW-DF2 by a mean 0.08 eV (4% of their mean size) and at most 0.37 eV, in 9 cases, and the formation energies by a mean 0.05 eV (4% of their mean size) and at most 0.20 eV, in 9 cases.", "With three times the starts, on the same potential, 1 of 119 states and 1 of 15 tops were new or over 0.05 eV lower."], "sites": [{"site_under_the_outermost_atoms_Å": 0.0, "the_guest_lies": "in the site", "formation_energy_eV": {"rev-vdW-DF2": -3.16, "RPBE": -2.49, "BEEF-vdW": -2.93, "r²SCAN+rVV10": -3.19, "range": "0.70 eV, 24% of their mean size", "signs": "agree"}, "energy_over_that_at_3.8_Å_eV": {"rev-vdW-DF2": -3.03, "RPBE": -2.8, "BEEF-vdW": -2.74, "r²SCAN+rVV10": -3.02, "range": "0.29 eV, 10% of their mean size", "signs": "agree"}, "in_rev-vdW-DF2": {"move_off_the_site_Å": 0.57, "height_over_the_clean_face's_outermost_atoms_Å": 0.57, "nearest_neighbours_Å": {"Ir": [2.82, 2.82, 2.83, 2.83, 3.08, 3.08, 3.08, 3.08]}, "bader_charge_e": 0.59, "largest_move_of_a_film_atom_Å": 0.04, "it_and_its_neighbours_Å": "Sb 0.00 0.00 0.57; Ir 1.96 1.96 0.01; Ir 1.96 -1.96 0.01; Ir -1.96 -1.96 0.01; Ir -1.96 1.96 0.01; Ir 1.93 0.00 -1.82; Ir 0.00 -1.93 -1.82; Ir 0.00 1.93 -1.82; Ir -1.93 0.00 -1.82"}}, {"site_under_the_outermost_atoms_Å": 1.8, "the_guest_lies": "in the site", "formation_energy_eV": {"rev-vdW-DF2": -0.19, "RPBE": 0.23, "BEEF-vdW": -0.27, "r²SCAN+rVV10": -0.26, "range": "0.50 eV, 211% of their mean size", "signs": "differ"}, "energy_over_that_at_3.8_Å_eV": {"rev-vdW-DF2": -0.07, "RPBE": -0.07, "BEEF-vdW": -0.09, "r²SCAN+rVV10": -0.09, "range": "0.02 eV, of values near zero", "signs": "agree"}, "in_rev-vdW-DF2": {"move_off_the_site_Å": 0.06, "height_over_the_clean_face's_outermost_atoms_Å": -1.76, "nearest_neighbours_Å": {"Ir": [2.69, 2.69, 2.69, 2.69, 2.78, 2.78, 2.78, 2.78, 2.8, 2.8, 2.8, 2.8]}, "bader_charge_e": 1.06, "largest_move_of_a_film_atom_Å": 0.08, "it_and_its_neighbours_Å": "Sb 0.00 0.00 -1.76; Ir 1.97 0.00 0.07; Ir 0.00 1.97 0.07; Ir -1.97 0.00 0.07; Ir 0.00 -1.97 0.07; Ir 1.97 -1.97 -1.81; Ir -1.97 -1.97 -1.81; Ir 1.97 1.97 -1.81; Ir -1.97 1.97 -1.81; Ir -1.95 0.00 -3.77; Ir 0.00 -1.95 -3.77; Ir 0.00 1.95 -3.77; Ir 1.95 0.00 -3.77"}}, {"site_under_the_outermost_atoms_Å": 3.8, "the_guest_lies": "in the site", "formation_energy_eV": {"rev-vdW-DF2": -0.13, "RPBE": 0.3, "BEEF-vdW": -0.18, "r²SCAN+rVV10": -0.17, "range": "0.48 eV, 246% of their mean size", "signs": "differ"}, "in_rev-vdW-DF2": {"move_off_the_site_Å": 0.02, "height_over_the_clean_face's_outermost_atoms_Å": -3.75, "nearest_neighbours_Å": {"Ir": [2.77, 2.77, 2.77, 2.77, 2.79, 2.79, 2.79, 2.79, 2.79, 2.79, 2.79, 2.79]}, "bader_charge_e": 0.91, "largest_move_of_a_film_atom_Å": 0.08, "it_and_its_neighbours_Å": "Sb 0.00 0.00 -3.75; Ir -1.96 0.00 -5.71; Ir 0.00 -1.96 -5.71; Ir 0.00 1.96 -5.71; Ir 1.96 0.00 -5.71; Ir 1.97 1.97 -3.74; Ir -1.97 1.97 -3.74; Ir 1.97 -1.97 -3.74; Ir -1.97 -1.97 -3.74; Ir 0.00 -1.94 -1.74; Ir 1.94 0.00 -1.74; Ir 0.00 1.94 -1.74; Ir -1.94 0.00 -1.74"}}], "doubts": ["Some of these results are doubtful; see the notes after them."], "notes_on_the_results": {"doubts": ["The state at 1.8 Å isn't the lowest that was found. A structure with the guest over 2.4 Å from the site lies 2.20 eV lower, in rev-vdW-DF2 on the structures' mesh, and such structures weren't sought for themselves."]}, "run_times": ["rev-vdW-DF2 single points on a crystal at several volumes in VASP (1 atoms): 359 s on 16 vCPUs (AMD EPYC).", "RPBE single points on a crystal at several volumes in VASP (1 atoms): 35 s on 16 vCPUs (AMD EPYC).", "BEEF-vdW single points on a crystal at several volumes in VASP (1 atoms): 226 s on 16 vCPUs (Intel Xeon).", "r²SCAN+rVV10 single points on a crystal at several volumes in VASP (1 atoms): 80 s on 16 vCPUs (AMD EPYC).", "a search with the learned potential PET-MAD, 4 runs (48 atoms): 39 to 79 s each on 16 vCPUs (AMD EPYC).", "rev-vdW-DF2 relaxation of a slab in VASP, with the learned potential PET-MAD choosing the steps, 6 runs (48 atoms): 333 to 885 s each on 16 vCPUs (AMD EPYC).", "rev-vdW-DF2 single point on a slab in VASP, with Bader's charges by critic2, 4 runs (48 atoms): 321 to 439 s each on 16 vCPUs (AMD EPYC).", "RPBE, BEEF-vdW and r²SCAN+rVV10 single points on a slab in VASP, 4 runs (48 atoms): 1,772 to 3,295 s each on 16 vCPUs (AMD EPYC, Intel Xeon).", "rev-vdW-DF2 test for spin in VASP, 4 runs (48 atoms): 739 to 1,422 s each on 16 vCPUs (AMD EPYC, Intel Xeon).", "rev-vdW-DF2 relaxation of a molecule, and its single points in four functionals, in VASP, 2 runs (2 to 4 atoms): 132 to 213 s each on 16 vCPUs (AMD EPYC)."]}